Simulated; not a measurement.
{"formula": "Sc3CoAg", "space_group": "Fmmm", "property": "plasma frequency and Fermi velocity", "method": {"name": "r²SCAN", "program": "The DFT code and BoltzTraP2 26.3.1", "known_error": "In our tests on 28 metals, its plasma frequencies missed the measured ones by 13% in the median and were mostly too high, most of all in the magnets Fe and FeSn, at 1.7 and 2.6 times the measured."}, "notes": ["BoltzTraP2 interpolated the bands from 1628 irreducible k-points. The sums over the Fermi surface are at 300 K, without spin–orbit coupling. The plasma frequency is Drude's, unscreened. All electrons are taken to have one mean free path λ, which isn't calculated. Correlations that make electrons heavier are left out.", "These are the figures of the magnetic order that is given, and can change much with that order.", "The remaining notes are on the crystal's structure and ground state.", "r²SCAN puts the magnetic metals Cr, Fe and Co too low in energy beside many of their compounds, so one that has been made can seem unstable, most of all where that element is among its competing phases."], "caution": "The crystal's structure or ground state is in some doubt; see the notes after the results.", "structure": {"cell": {"a": 5.851, "b": 9.012, "c": 14.705}, "sites": [["Sc", "8i", 0, 0, 0.1998], ["Sc", "16m", 0, 0.1924, 0.3905], ["Co", "8f", 0.25, 0.25, 0.25], ["Ag", "8g", 0.2224, 0, 0]], "relaxed_in": "r²SCAN", "starting_structure": "a calculated one from the Alexandria database"}, "values": {"plasma_frequency_eV": 2.33, "rms_fermi_velocity_1e5_m_per_s": 2.63, "resistivity_times_mean_free_path_1e-16_ohm_m2": 25.3, "lowest_plasma_frequency_eV": 1.97, "highest_plasma_frequency_eV": 2.61, "resistivity_times_mean_free_path_along_best_axis_1e-16_ohm_m2": 22.4, "resistivity_times_mean_free_path_along_worst_axis_1e-16_ohm_m2": 31.5}, "ground_state": {"method": "r²SCAN", "program": "dft", "energy_above_hull_meV_per_atom": 76, "magnetic_order": "antiferromagnetic"}, "notes_on_the_results": {"notes": ["The plasma frequency is 2.61 eV along a, 2.36 along c and 1.97 along b, with a root mean square of 2.33. On their own k-mesh, these sums have 0.58 states per eV and atom at the Fermi level.", "The resistivity times λ is 22.4 × 10⁻¹⁶ Ω m² along a, 23.8 along c and 31.5 along b, with a harmonic mean of 25.3.", "The remaining notes are on the crystal's structure and ground state.", "DFT often gives a metal weak moments that the real one lacks, so this one's may not be real."]}, "run_times": {"this_property": ["r²SCAN single point with band energies, 14 runs (20 atoms, 252 k-points, spin-polarised): from 73 s to 3.3 min (both of those: bands at 320 k-points) on 16 vCPUs (AMD EPYC), summing to 32 min.", "BoltzTraP2, band interpolation and Boltzmann transport, 5 runs (20 atoms, 28 bands): from 4 s (106 irreducible k-points) to 18 s (1,628 irreducible k-points) on 4 vCPUs (Intel Xeon), summing to 39 s.", "Together these used 8.5 vCPU-hours."]}}